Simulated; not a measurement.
{"property": "capture of carriers at a defect's level", "host": "β-Si₃N₄", "formula": "Si3N4", "space_group": "P6_3/m", "defect": "an interstitial H next to an interstitial O", "symbol": "H_i–O_i", "level": "(0/-1)", "method": "Every value is calculated by DFT, and not measured, in our plane-wave PAW DFT code. Each is under its method's name: the screened hybrid HSE06; DD-r²SCAN, which is r²SCAN with a share of 1/ε∞ = 0.248 of unscreened exact exchange; the middle-range hybrid HISS; or plain r²SCAN, whose gap is too narrow. The cell has 168 sites, on r²SCAN's lattice, with one mean-value k-point and smooth cutoffs centred on 510 eV (HSE06 and HISS) and 540 eV (DD-r²SCAN and r²SCAN). Each charge's start came from a search of many sites, shapes and spins in r²SCAN and HSE06, on an earlier build. HSE06 relaxed those starts. To find two states that a downhill path joins, one charge's structure is then given the other charge and relaxed. Each method relaxed both states at those spins, and followed each along the line through the minima, with closed shells kept unpolarised. Lower electronic states were searched for at both minima's structures, and not at the other points. The points take a looser SCF tolerance than the default, which moved a test's energy by under 0.2 meV. Where the carrier leaves its orbital on the defect, the difference of the two curves is extended as a straight line. Levels have Kumagai and Oba's correction (Phys. Rev. B 89, 195205), and count from that method's own band edges. The ions beyond the cell are added, as a second vibration that a point charge displaces, to the relaxation energies, Huang–Rhys factors, light, barriers and cross-sections. Cross-sections follow Alkauskas, Yan and Van de Walle (Phys. Rev. B 90, 075202), on each method's anharmonic curves. All take HSE06's electron–phonon coupling with the bands within 26 meV of the edge, uncorrected for the cell's charge, and a point charge's Sommerfeld factor at HSE06's harmonic mean mass. That analysis is by our own code. There is no spin–orbit coupling, dispersion term, vibrational entropy or narrowing of the gap by vibrations.", "lab_check": {"result": "This kind missed most of the marks that were set before it was compared with measurements. Only its levels passed. The figures are HSE06's, mostly for Si, Ge and GaN, and no gate oxide or silicon nitride was checked.", "levels": "Passed in HSE06 and DD-r²SCAN, and missed in the other two. 55 of 57 were found, and missed by 0.13 eV on average (10% of the gap), and by up to 0.67. DD-r²SCAN's missed by 0.13, HISS's by 0.18 and r²SCAN's by 0.28. Differences within a host missed by 0.14 eV, which is 90% of their mean size, though those over 0.2 eV had the right sign in 93% of pairs. The only three in oxides (Ga₂O₃ and ZnO) were all about 0.4 eV too shallow (34 to 71% of their depth). HSE06's gaps of GaN and AlN are 8% too narrow, and the other hybrids' 5 to 16% too wide. Oxides' gaps may be further off.", "relaxation_energies": "Missed. 20 were too large by 0.17 eV on average (53% of the measured mean), as an offset and not a factor, and the other hybrids' were larger still. In GaN about 0.07 eV of that comes from how the measured ones are defined. Changes within a host were good to 28%, and those over 0.1 eV had the right sign in 96% of pairs. Ten phonon energies were 37% too low, largely as they leave out the ions beyond the cell.", "light": "Missed. All 16 energies were too low, by 0.45 eV on average (17%; DD-r²SCAN's missed by 12% and HISS's by 11%) and by up to 1.3 in ZnO, though changes over 0.2 eV within a host all had the right sign. Ten widths in GaN were within 11% on average, but their order was unreliable.", "cross_sections": "Missed badly. 30 of 44 got a value. The 16 that release under three times their relaxation energy were off by a median factor of 10, and by up to 10⁵. The other 14 were off by a median factor of about 6,000, and by up to 10¹⁰ or more, nearly all too low, as were all 7 at attractive centres.", "barriers": "Missed. The cross-sections' own had a value for only 11, which missed by 0.02 eV on average, or as much as their size. Of the 16 classical barriers on the curves, 8 were under 0.1 eV, and the rest were 0.12 to 2.3 eV. So a high barrier or a small cross-section here doesn't show that the real capture is slow."}, "known_error": "A random sample, of 69 levels of 25 defects, was repeated in HSE06 in a cell about twice as large, at one k-point. In gaps over 2 eV the levels moved by 0.3% of the gap on average, the relaxation energies by 1.5% of their mean and the barriers by 5% of theirs. In narrower gaps those were 1.3%, 7% and 27%, the last mostly in a few cases. Cross-sections typically moved under twofold, but at worst by over 10⁵ (in Ge). By the later, fuller set of those repeats, about one in nine distances between the minima, and one in seven Huang–Rhys factors, moved by 10% or more. Searching 26 crossings in all coordinates changed their barriers by about 20% of their mean, and lowered 5 by over 0.1 eV. In a small cell, VASP's HSE06 repeated 172 sums of the two relaxation energies to 0.3% of their mean in the wider gaps, and to 0.5% in the narrower. In one more it ended in another electronic state, and was 55% higher. A barrier that rests on an extended curve is rough. Searching 61 defects again, with three times the random moves, found a lower state at 7 of their 183 stable charges (4%).", "definitions": "Q is the mass-weighted distance along the straight line from the higher charge's minimum (x = 0) to the lower's (x = 1). A charge's relaxation energy is its energy at the other's structure above its own minimum. Its phonon energy is from the cell's curvature along Q about that minimum, and its Huang–Rhys factor counts the phonons in its relaxation. A barrier on the curves is the least classical energy at which the two states meet, with the carrier at its band's edge. Tunnelling or a crossing off the line can make a real activation energy far lower, and a repulsive centre's field adds to it. Marcus's is (released − λ)²/4λ, for the mean relaxation energy λ, where the two are within twofold. A capture is inverted if it releases more than the final charge's relaxation energy. Light's energies are vertical ones, between the level and that band's edge. They're given where they lie in the gap and both charges keep the carrier on the defect, and don't show that it glows. A width is at half height, for a Gaussian. It takes one vibration along the line for all those in the cell, and so is narrower than they would give wherever soft and stiff ones both take part. A cross-section is for direct capture by many phonons alone, into one final structure, and is the coefficient over √(3kT/m), with the density-of-states mass. It leaves out capture through excited or hydrogen-like states, other vibrations, Auger capture and light, so a real one can be far larger. The carrier is taken to be in its band, though many oxides trap holes by themselves. A host's atom between the sites, with an empty site beside it, has sometimes just swung aside by about 1 Å, with its bonds whole. A small v is a vacancy.", "notes_with_values_in_HSE06_unless_they_name_another_method": ["Some of these results are doubtful; see the notes after them."], "band_gap_eV": {"HSE06": 5.77, "DD-r²SCAN": 6.95, "HISS": 6.62, "r²SCAN": 4.99}, "level_above_valence_band_eV": {"HSE06": 1.31, "DD-r²SCAN": 1.9, "HISS": 1.74, "r²SCAN": 0.81}, "distance_between_the_minima_u½Å": {"HSE06": 2.37, "DD-r²SCAN": 3.24, "HISS": 3.19, "r²SCAN": 2.12}, "longest_move_of_an_atom_Å": {"HSE06": 0.31, "DD-r²SCAN": 0.44, "HISS": 0.44, "r²SCAN": 0.29}, "part_of_each_relaxation_energy_from_ions_beyond_the_cell_eV": 0.21, "states": [{"charge": 0, "net_spin_μB": 1, "structure_in_HSE06": "One O lies between the sites, with 1 H at 0.97 Å, 4 N at 2.16 to 2.65 Å and 1 Si at 2.22 Å. One H lies between the sites, with 1 O at 0.97 Å, 6 N at 2.33 to 2.78 Å and 3 Si at 2.63 to 2.70 Å. Those two atoms are 0.97 Å apart.", "relaxation_is_a_rough_one_from_an_extended_curve_in": "HSE06 and r²SCAN", "relaxation_energy_eV": {"HSE06": 1.2, "DD-r²SCAN": 1.33, "HISS": 1.41, "r²SCAN": 1.05}, "phonon_energy_meV": {"HSE06": 41, "DD-r²SCAN": 46, "HISS": 47, "r²SCAN": 42}, "Huang_Rhys_factor": {"HSE06": 26.0, "DD-r²SCAN": 26.0, "HISS": 27.0, "r²SCAN": 22.0}}, {"charge": -1, "net_spin_μB": 0, "structure_in_HSE06": "One O lies between the sites, with 1 H at 0.96 Å and 1 Si at 1.80 Å. One H lies between the sites, with 1 O at 0.96 Å, 3 Si at 2.34 to 2.72 Å and 5 N at 2.38 to 2.68 Å. Those two atoms are 0.96 Å apart.", "relaxation_energy_eV": {"HSE06": 1.58, "DD-r²SCAN": 1.63, "HISS": 1.65, "r²SCAN": 1.34}, "phonon_energy_meV": {"HSE06": 55, "DD-r²SCAN": 62, "HISS": 62, "r²SCAN": 52}, "Huang_Rhys_factor": {"HSE06": 27.0, "DD-r²SCAN": 25.0, "HISS": 25.0, "r²SCAN": 23.0}}], "electron_capture": {"reaction": "H_i–O_i(0) + e⁻ → H_i–O_i(-1)", "centre": "neutral", "energy_released_eV": {"HSE06": 4.46, "DD-r²SCAN": 5.05, "HISS": 4.88, "r²SCAN": 4.18}, "barrier_on_the_curves_eV": {"HSE06": 2.19, "DD-r²SCAN": "over 2.5", "HISS": "over 2.5", "r²SCAN": 2.11}, "Marcus's_barrier_eV": {"HSE06": 1.69, "DD-r²SCAN": 2.15, "HISS": 1.83, "r²SCAN": 1.87}, "emitted_light_eV": {"HSE06": 2.88, "DD-r²SCAN": 3.42, "HISS": 3.23, "r²SCAN": 2.84}, "its_width_at_0_K_eV": {"HSE06": 0.66, "DD-r²SCAN": 0.5, "HISS": 0.51, "r²SCAN": 0.65}, "absorbed_light_that_frees_the_carrier_eV": {"DD-r²SCAN": 6.38, "HISS": 6.29}, "doubts_on_the_cross_section": "The coupling along the line is very weak, as it is where symmetry forbids it, so other vibrations, or a band just past the edge, may carry the capture.", "direct_multiphonon_cross_section_at_300_K_cm²": {"HSE06": "under 1e-24", "r²SCAN": "under 1e-24"}, "in_HSE06": {"coupling_eV_per_u½Å": 0.003, "coupling_taken_at": "H_i–O_i(0)", "Sommerfeld_factor_at_300_K": 1.0}}, "hole_capture": {"reaction": "H_i–O_i(-1) + h⁺ → H_i–O_i(0)", "centre": "attractive", "energy_released_eV": {"HSE06": 1.31, "DD-r²SCAN": 1.9, "HISS": 1.74, "r²SCAN": 0.81}, "barrier_rests_on_an_extended_curve_in": "HSE06, DD-r²SCAN, HISS and r²SCAN", "barrier_on_the_curves_eV": {"HSE06": 0.0, "DD-r²SCAN": 0.19, "HISS": 0.06, "r²SCAN": 0.02}, "Marcus's_barrier_eV": {"HSE06": 0.0, "DD-r²SCAN": 0.03, "HISS": 0.01, "r²SCAN": 0.03}, "emitted_light_eV": {"DD-r²SCAN": 0.57, "HISS": 0.33}, "absorbed_light_that_frees_the_carrier_eV": {"HSE06": 2.88, "DD-r²SCAN": 3.53, "HISS": 3.39, "r²SCAN": 2.15}, "doubts_on_the_cross_section": "A value over 4.2e-14 cm² passes what s-wave scattering allows at 300 K, so it only shows that the capture is very fast.", "direct_multiphonon_cross_section_at_300_K_cm²": {"HSE06": 5.6e-14, "r²SCAN": 3e-14}, "in_HSE06": {"coupling_eV_per_u½Å": 0.015, "coupling_taken_at": "H_i–O_i(0)", "Sommerfeld_factor_at_300_K": 21.0, "coefficient_at_300_K_cm³_per_s": 6.5e-07, "cross_section_cm²": {"150 K": 1.2e-13, "450 K": 3.5e-14}, "its_activation_energy_near_300_K_eV": -0.03}}, "agreement_between_methods": {"the_level_lies": {"in the gap's lower half": "HSE06, DD-r²SCAN, HISS and r²SCAN"}, "the_lower_barrier_on_the_curves_is": {"the hole's": "HSE06, DD-r²SCAN, HISS and r²SCAN"}, "the_electron's_capture_is": {"inverted": "HSE06, DD-r²SCAN, HISS and r²SCAN"}, "the_hole's_capture_is": {"inverted": "HSE06, DD-r²SCAN and HISS", "not inverted": "r²SCAN"}, "range_of_λ_among_the_hybrids_as_percent_of_its_mean": 10}, "atoms_in_HSE06": {"orbital_that_takes_the_carrier": "By Löwdin's projections at x = 0.5 and one k-point, which can make like atoms differ, it has 54% on O1 (mostly p), 27% on N1 (mostly p) and 9% on N2 (mostly p), and 1% on the half of the atoms that is furthest from the defect.", "bonds_and_near_distances_that_change_most_Å_from_0_to_-1": ["Si1–O1 2.224 → 1.802", "O1–N1 2.16 → 2.40", "Si1–N4 1.762 → 1.963", "N5–Si4 1.741 → 1.784", "Si2–N1 1.755 → 1.714", "Si3–N1 1.759 → 1.726", "Si1–N3 1.737 → 1.765"], "columns": "atom | place at x = 0, in Å from the defect's middle | move to x = 1, in Å | moments at x = 0 and 1, in μB | Bader charges likewise", "nearest_atoms": ["O1 | 0.07 -0.16 -0.45 | 0.14 -0.12 -0.12 | 0.59 0.00 | -0.89 -1.39", "H1 | -0.07 0.16 0.45 | -0.01 0.01 -0.22 | 0.01 0.00 | 0.56 0.53", "N1 | -1.34 -1.79 -0.35 | -0.15 -0.17 0.01 | 0.27 0.00 | -2.15 -2.37", "Si1 | 0.34 -2.36 -0.36 | -0.06 0.30 -0.02 | 0.01 0.00 | 3.19 3.20", "N2 | 2.59 0.03 -0.36 | 0.12 0.00 0.00 | 0.04 0.00 | -2.35 -2.37", "N3 | 1.18 -2.00 -1.84 | 0.05 -0.02 -0.03 | 0.00 0.00 | -2.38 -2.37", "Si2 | -2.15 -1.29 1.12 | -0.03 -0.04 -0.02 | 0.01 0.00 | 3.19 3.18", "Si3 | -2.13 -1.27 -1.83 | -0.02 -0.04 0.04 | 0.01 0.00 | 3.19 3.19", "N4 | 0.11 -4.11 -0.36 | 0.01 0.09 0.00 | 0.00 0.00 | -2.38 -2.33", "Si4 | -1.47 -4.80 -0.36 | 0.03 0.08 0.00 | 0.00 0.00 | 3.19 3.17", "N5 | -1.30 -6.54 -0.36 | 0.01 0.03 0.00 | 0.00 0.00 | -2.39 -2.38"]}, "curves_in_HSE06": {"columns": "x | Q in u½Å | the cell's energy in eV above its own minimum, of H_i–O_i(0) | of H_i–O_i(-1). Brackets mark a point that the curve leaves out, as one charge's electrons are changing their state there or before it, and a dash one that wasn't obtained.", "points": ["-1.28 | -3.03 | 2.624 | 6.584", "-0.98 | -2.32 | 1.426 | 4.886", "-0.67 | -1.60 | 0.630 | 3.514", "-0.36 | -0.87 | 0.170 | 2.394", "0.00 | 0.00 | 0.000 | 1.372", "0.25 | 0.59 | 0.068 | 0.826", "0.50 | 1.19 | 0.256 | 0.400", "0.75 | 1.78 | 0.553 | 0.110", "1.00 | 2.37 | (0.928) | 0.000", "1.29 | 3.06 | (1.159) | 0.192", "1.50 | 3.56 | – | 0.639", "1.71 | 4.05 | – | 1.443", "1.91 | 4.52 | – | 2.648"]}, "repeats": {"HSE06_in_84_sites_at_one_k_point": {"note": "A relaxation energy is a rough one, from an extended curve.", "level_above_valence_band_eV": 1.31, "distance_u½Å": 2.34, "relaxation_energies_eV": [1.2, 1.57], "barriers_eV": {"electron": 2.14, "hole": 0.0}}, "HSE06_in_336_sites_at_one_k_point": {"level_above_valence_band_eV": 1.29, "distance_u½Å": 2.53, "relaxation_energies_eV": [1.14, 1.6], "barriers_eV": {"electron": 2.1, "hole": 0.0}, "cross_sections_at_300_K_cm²": {"electron": "under 1e-24", "hole": 4.6e-14}}}, "host_crystal": {"primitive_cell_Å": ["0.0000 0.0000 -2.9061", "3.8027 -6.5865 0.0000", "-7.6055 0.0000 0.0000"], "supercell_matrix": [[0, 2, 1], [0, 1, -1], [-4, -1, 0]], "nearest_image_Å": 13.2, "means_over_directions_in_r²SCAN": {"optical_permittivity": 4.02, "static_permittivity": 7.75, "mean_longitudinal_optical_phonon_meV": 130}, "masses_of_one_band_and_valley_in_HSE06": {"electron": {"density_of_states": 0.71, "harmonic_mean": 0.47}, "hole": {"density_of_states": 1.0, "harmonic_mean": 0.96}}}, "notes_on_the_results": {"notes_with_values_in_HSE06_unless_they_name_another_method": ["H_i–O_i(0) is never the lowest charge (a negative U), by at least 0.02 eV: +1 and -1 are equal at 1.23 eV from the valence band's edge.", "This H_i–O_i(-1) lies 0.10 eV above the lowest that was found at that charge, and so is metastable. The level between the two charges' lowest states is at 1.21 eV from the valence band's edge.", "In DD-r²SCAN and HISS an atom ended over 0.25 Å from its start, so the values are for another structure than HSE06's."]}, "run_times": ["HSE06 relaxation and search for lower electronic states in our DFT code, 4 runs (170 atoms): 19 to 35 s each on one H200.", "HSE06 in our DFT code: both charges' relaxations, the points of both curves, and the searches for lower electronic states, 3 runs (86 to 338 atoms): 93 to 376 s each on one H200.", "HSE06 relaxation of the perfect supercell, and band edges in the primitive cell, in our DFT code, 3 runs (84 to 336 atoms): 9 to 15 s each on one H200.", "HSE06 electron–phonon couplings with the band edges in our DFT code, 2 runs (170 to 338 atoms): 137 to 348 s each on one H200.", "DD-r²SCAN in our DFT code: both charges' relaxations, the points of both curves, and the searches for lower electronic states (170 atoms): 224 s on one H200.", "DD-r²SCAN relaxation of the perfect supercell, and band edges in the primitive cell, in our DFT code (168 atoms): 16 s on one H200.", "HISS in our DFT code: both charges' relaxations, the points of both curves, and the searches for lower electronic states (170 atoms): 259 s on one H200.", "HISS relaxation of the perfect supercell, and band edges in the primitive cell, in our DFT code (168 atoms): 27 s on one H200.", "r²SCAN in our DFT code: both charges' relaxations, the points of both curves, and the searches for lower electronic states (170 atoms): 586 s on 32 vCPUs (Intel Xeon).", "r²SCAN relaxation of the perfect supercell, and band edges in the primitive cell, in our DFT code (168 atoms): 9 s on 32 vCPUs (AMD EPYC).", "two points in the RPA on HSE06's orbitals in our DFT code, in the small cell, 2 runs (86 atoms): 113 to 208 s each on one H200."]}